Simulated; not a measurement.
{"step": "CCHCHCHCC* → CCCHCHCC* + H*", "face": "Mo(321)", "about": "Part of a network of reactions for the thermal atomic layer deposition of Mo on itself. The slab was cut from the crystal at rev-vdW-DF2's lattice (a = 3.149 Å), and is 8.2 Å thick, with its lowest 45% of atoms held. It has narrow (110) terraces, between close-packed steps. In rev-vdW-DF2's tests of this slab with Cl, CO and an adatom, a finer k-mesh than the energies' moved an energy of adsorption by up to 0.02 eV (0.9%), a wider cell (where the site was the same) by 0.010 eV (0.5%), and more held layers by 0.007 eV (0.4%), where the percentages are of those energies' mean size.", "method": "Plane-wave PAW DFT in our DFT code. rev-vdW-DF2 made the structures and vibrations, from starts that learned potentials proposed, and r²SCAN+rVV10, optB88-vdW and RPBE are single points on those structures. optB88-vdW is close kin to rev-vdW-DF2, so their agreement shows little, and RPBE has no dispersion, so it binds large fragments too weakly. A star marks what is adsorbed. Each fragment is alone in its cell on a clean face, where a film that grows is crowded and rough. Energies are electronic, with no zero-point energy unless they say so. The slab is Mo66, with its lowest 30 atoms held, in a cell of 1.11 nm² by 25 Å, with a dipole correction. Its k-mesh is 2×2 shifted for structures and 3×3 for energies, which are extrapolated from a Gaussian smearing of 0.2 eV. Each energy had a search for lower electronic states. rev-vdW-DF2's also tested for a magnet, and the other methods have spin only where it found one. Wavenumbers are with the slab held still, so by the reduced mass the stretch of a bond to one of its atoms is too low, by up to about half where that atom is much the lighter. Reactants and products are each at their lowest found, and apart, from runs that aren't among those timed here. Atoms count as bonded within 1.22 times the sum of their covalent radii plus 0.1 Å, and hollows of different stacking aren't told apart.", "search": "The learned potential PET-MAD began 18 scans and 40 guesses with the bonds half made, and refined the lowest, which it also tried at 24 other places. Another learned potential climbed from 32 copies of the lowest tops. DFT tried 4 of the lowest paths, and a lower one may exist. Moves between sites and conformers are taken to be faster than the step. One calculator jumped between all these structures, which is the likely cause of any warning on its trajectory's energy.", "known_errors": ["Against 15 barriers of small molecules on Ru, Rh, Ir and NiAl, derived from measurements (three are those of functionals that match molecular beams, one of them RPBE), the mean absolute error was 0.41 eV (46% of the mean size) in rev-vdW-DF2, 0.50 (55%) in r²SCAN+rVV10, 0.35 (39%) in optB88-vdW and 0.16 (18%) in RPBE. On average rev-vdW-DF2 put the 7 from the gas 0.56 eV (77%) too low, the 5 splittings on the surface 0.29 eV (31%) too low and the 3 recombinations 0.28 eV (22%) too high. In rev-vdW-DF2, 29 differences between them of over 0.2 eV (0.87 on average) were 58% off, and 86% had the right sign. So rev-vdW-DF2 missed our pass mark (0.2 eV and 25%, with differences under 50% off and 85% right in sign). RPBE met it. Trends between faces are barely tested. No measured case had a halogen, a precursor or a large ligand, or was on Mo or a silicide.", "A random 162 steps were searched again on PET-MAD alone, about three times as hard and from another seed. In rev-vdW-DF2 its top was over 0.1 eV lower (about 14% of a typical barrier) in 24, and that much higher in 11. Only 10 of the lower ones were converged saddles that lead to the products, and those were at most 0.5 eV lower.", "As a test of the program alone, VASP made r²SCAN+rVV10 single points on the same structures for 1099 steps of smaller fragments without spin. Its barriers differed from our DFT code's by a mean 0.004 eV (0.6% of their mean size), and by at most 0.03."], "outcome": "The top is a saddle that was converged on DFT's forces, with a negative curvature along its mode. DFT relaxations from its two sides gave the structures before and after it. Those could stop at 0.05 eV/Å, so either may be a shelf and no true minimum.", "top_above_the_reactants_eV": {"rev-vdW-DF2": 0.95, "r²SCAN+rVV10": 1.01, "optB88-vdW": 1.0, "RPBE": 1.06, "range": "0.11 eV, 11% of their mean size (0.06 eV without RPBE)"}, "reaction_energy_eV": {"rev-vdW-DF2": -0.13, "r²SCAN+rVV10": -0.28, "optB88-vdW": -0.16, "RPBE": -0.32, "range": "0.19 eV, 85% of their mean size (0.15 eV without RPBE)", "signs": "agree"}, "rates": {"about": "By transition-state theory, at kT/h over the highest in free energy of the top and the two sides, with no tunnelling, diffusion or count of equivalent paths. Where two fragments meet, a constant is per site, and is to be multiplied by both coverages. The adsorbate's atoms vibrate harmonically on a rigid slab, with imaginary modes and those under 50 cm⁻¹ raised to that, which understates the entropy of what is loosely bound.", "°C": [200, 300, 400], "forward": {"rev-vdW-DF2_zero_point_change_to_the_top_eV": -0.19, "rev-vdW-DF2_prefactor_over_the_top_at_300_°C_per_s": "1.1e+13", "log10_rate_constant_per_s": {"rev-vdW-DF2": [4.9, 6.4, 7.4], "r²SCAN+rVV10": [4.2, 5.8, 7.0], "optB88-vdW": [4.4, 5.9, 7.1], "RPBE": [3.7, 5.4, 6.6], "range": [1.2, 1.0, 0.8], "range_without_RPBE": [0.7, 0.6, 0.4]}}, "backward": {"rev-vdW-DF2_zero_point_change_to_the_top_eV": -0.05, "rev-vdW-DF2_prefactor_over_the_top_at_300_°C_per_s": "5.2e+12", "log10_rate_constant_per_s": {"rev-vdW-DF2": [1.7, 3.7, 5.0], "r²SCAN+rVV10": [-0.6, 1.8, 3.4], "optB88-vdW": [0.8, 2.9, 4.4], "RPBE": [-1.5, 1.0, 2.8], "range": [3.2, 2.7, 2.2], "range_without_RPBE": [2.3, 1.9, 1.6]}}}, "in_rev-vdW-DF2": {"apart": {"CCHCHCHCC*": "C to 3 Mo; C to 4 Mo (×2); C to 1 Mo (×2); C to 2 Mo", "CCCHCHCC*": "C to 3 Mo (×4); C to 1 Mo (×2)", "H*": "H to 2 Mo"}, "along_the_path": {"before": {"eV_against_the_top_on_the_structures_mesh": -0.82, "parting_C7–H8_Å": 1.12, "bonded": "C to 4 Mo; C to 3 Mo (×2); C to 1 Mo (×2); C to 2 Mo"}, "top": {"eV_against_the_top_on_the_structures_mesh": 0.0, "parting_C7–H8_Å": 1.71, "bonded": "C to 4 Mo; C to 3 Mo (×3); C to 1 Mo (×2); H to 1 Mo"}, "after": {"eV_against_the_top_on_the_structures_mesh": -0.85, "parting_C7–H8_Å": 3.06, "bonded": "C to 4 Mo; C to 3 Mo (×3); C to 1 Mo (×2); H to 2 Mo"}}, "at_the_top": {"bonds_to_the_slab_Å": {"C1–Mo(s)": [2.1, 2.19, 2.21, 2.25], "C2–Mo(s)": [2.24, 2.31, 2.69], "C3–Mo(s)": [2.42], "C5–Mo(s)": [2.3], "C7–Mo(s)": [2.24, 2.38, 2.62], "H8–Mo(s)": [1.83], "C9–Mo(s)": [2.05, 2.13, 2.17]}, "own_bonds_Å": {"C1–C2": 1.44, "C2–C3": 1.47, "C3–H4": 1.1, "C3–C5": 1.42, "C5–H6": 1.09, "C5–C7": 1.46, "C7–C9": 1.42}, "bader_charge_e": -2.88, "bader_charges_e": {"C1": -0.92, "C2": -0.42, "C3": -0.14, "H4": 0.04, "C5": -0.17, "H6": 0.05, "C7": -0.35, "H8": -0.18, "C9": -0.79}, "work_function_eV": {"clean": 4.45, "with_it": 4.34}, "d_band_centre_of_the_bonded_atoms_when_clean_eV": -0.2, "largest_move_of_a_slab_atom_Å": 0.28, "wavenumbers_cm-1": "1075i 168 226 306 316 353 391 406 450 457 479 523 552 606 706 748 804 902 969 1095 1166 1210 1319 1337 1524 3017 3054", "structure_Å": "C1 0.00 0.00 0.11; C2 -0.78 1.11 0.60; C3 -1.71 0.82 1.69; H4 -1.37 0.15 2.49; C5 -2.98 1.44 1.83; H6 -3.60 1.25 2.71; C7 -3.40 2.48 0.89; H8 -4.90 3.24 1.19; C9 -2.46 3.39 0.34; Mo(s) -1.35 0.74 -1.54; Mo(s) 0.77 -1.14 -1.49; Mo(s) 1.60 1.29 -0.66; Mo(s) -1.28 -1.81 0.03; Mo(s) -0.52 3.13 -0.50; Mo(s) -3.31 -0.02 0.08; Mo(s) -3.35 2.65 -1.49; Mo(s) -5.40 1.91 0.04; Mo(s) -2.37 5.15 -0.70"}}, "run_times": ["a search for a fragment's poses with the learned potential PET-MAD (75 atoms): 448 s on 16 vCPUs (AMD EPYC).", "a search for a step's saddles with the learned potential PET-MAD (75 atoms): 503 s on 16 vCPUs (Intel Xeon).", "rev-vdW-DF2 search for a saddle and its ends in our DFT code, with the learned potential PET-MAD choosing the steps, 2 runs (75 atoms): 416 to 973 s each on 16 vCPUs (AMD EPYC, Intel Xeon).", "rev-vdW-DF2 relaxation of a slab in our DFT code (66 atoms): 29 s on 16 vCPUs (AMD EPYC).", "rev-vdW-DF2 single point on a slab in our DFT code, with a search for lower electronic states, 3 runs (66 to 75 atoms): 16 to 355 s each on 16 vCPUs (AMD EPYC).", "r²SCAN+rVV10 single point on a slab in our DFT code, with a search for lower electronic states, 2 runs (66 to 75 atoms): 117 to 219 s each on 16 vCPUs (AMD EPYC, Intel Xeon).", "optB88-vdW single point on a slab in our DFT code, with a search for lower electronic states, 2 runs (66 to 75 atoms): 36 to 130 s each on 16 vCPUs (AMD EPYC, Intel Xeon).", "RPBE single point on a slab in our DFT code, with a search for lower electronic states, 2 runs (66 to 75 atoms): 34 to 40 s each on 16 vCPUs (AMD EPYC).", "searches for saddles and their ends with a learned potential, and not DFT (75 atoms): 32 s on one shared H100.", "rev-vdW-DF2 force constants of an adsorbate by finite differences in our DFT code, 2 runs (75 atoms): 835 to 2,146 s each on 16 vCPUs (AMD EPYC, Intel Xeon)."]}